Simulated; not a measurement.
{"formula": "Tm2OS2", "space_group": "P2_1/c", "property": "surface energy and band edges", "of": {"face": "(0 0 1)", "termination": "S, with S at 0.33 Å and O at 0.79 Å beneath it as cut"}, "method": {"name": "r²SCAN on a slab, with HSE06 for the band edges that are marked so", "program": "our DFT code", "known_error": "In our tests on ten faces, ionisation energies were on average 0.4 eV off in HSE06 and 0.8 in r²SCAN, and up to 1.1 and 1.7 too low (MgO), and seven faces' affinities 0.3 and 0.4 eV off on average, and up to 0.9 and 1.2; the surface energy is untested."}, "notes": ["The cut breaks 14.5 Tm–S (2.77 to 3.15 Å) and 3.6 Tm–O (2.20 Å) bonds per nm², for the two new faces together.", "The band edges leave out the 4f levels of Tm, which may really lie in the gap and set the ionisation energy or the affinity.", "The slab is bare and stoichiometric. A learned potential (PET-OMat) chose its cut and starting positions, from which r²SCAN relaxed it, with its middle held. A reconstruction may have been missed.", "The remaining notes are on the crystal's structure and ground state.", "Tm is calculated as trivalent, with its 4f electrons held in the core, so their moment and levels are left out. Its PAW file is pslibrary's, regenerated with an added f projector that was set by agreement with VASP.", "Tm's empty 4f level may really lie below the conduction band, and narrow the gap.", "The gap in r²SCAN is usually too narrow, unless a real 4f level lies inside it."], "structure": {"cell": {"a": 8.144, "b": 6.757, "c": 6.757, "beta": 99.61}, "sites": [["Tm", "4e", 0.0748, 0.1462, 0.3248], ["Tm", "4e", 0.3605, 0.5532, 0.2502], ["O", "4e", 0.1162, 0.0869, 0.65], ["S", "4e", 0.1813, 0.6309, 0.5802], ["S", "4e", 0.4246, 0.2226, 0.4693]], "relaxed_in": "r²SCAN", "starting_structure": "a calculated one from the Materials Project", "slab": {"atoms": 60, "thickness_A": 20.0, "surface_cell": {"a": 6.76, "b": 8.14, "gamma": 90.0}}}, "values": {"surface_energy_J_per_m2": 0.92, "ionisation_energy_eV": 6.48, "electron_affinity_eV": 3.4, "ionisation_energy_hse06_eV": 6.86, "electron_affinity_hse06_eV": 3.18, "gap_at_face_eV": 3.08, "tensile_surface_stress_averaged_over_directions_N_per_m": 0.5, "outer_atoms_move_out_from_slab_middle_A": {"S": -0.01}}, "ground_state": {"method": "r²SCAN", "program": "our DFT code", "energy_above_hull_meV_per_atom": 19, "magnetic_order_without_4f_moments": "none"}, "run_times": {"this_property": ["The learned potential PET-OMat, first guess at the structure, which DFT may not use (20 atoms): 8 s on 4 vCPUs (Intel Xeon).", "The learned potential PET-OMat, screening and relaxations of candidate slabs, 4 runs: from 64 s (at most 128 atoms, 1 face) to 7.6 min (at most 128 atoms, 17 faces) on 16 vCPUs (AMD EPYC), summing to 15 min.", "Our DFT code, r²SCAN relaxation in a fixed cell, 6 runs (cell with vacuum): from 21 s (40 atoms, 9 k-points, 4 steps) to 62 s (120 atoms, 3 k-points, 5 steps) on 16 vCPUs (AMD EPYC), summing to 3.3 min.", "Our DFT code, r²SCAN single point, 7 runs (cell with vacuum): from 15 s (40 atoms, 9 k-points) to 74 s (120 atoms, 6 k-points) on 16 vCPUs (AMD EPYC), summing to 3.5 min.", "Our DFT code, r²SCAN single point, 5 runs: from 11 s (20 atoms, 3×3×3 k-mesh) to 29 s (40 atoms, 4 k-points, cell with vacuum) on 4 vCPUs (AMD EPYC), summing to 1.7 min.", "Our DFT code, r²SCAN single point with band energies, 3 runs (cell with vacuum): from 43 s (60 atoms, 9 k-points, bands at 16 k-points) to 2.3 min (120 atoms, 6 k-points, bands at 14 k-points) on 16 vCPUs (AMD EPYC), summing to 4.1 min.", "Our DFT code, r²SCAN single point with band energies, 2 runs (20 atoms, bands at 1 k-point): 10 s (18 k-points) and 12 s (3×3×3 k-mesh) on 4 vCPUs (AMD EPYC).", "Our DFT code, HSE06 single point with band energies (20 atoms, 18 k-points, bands at 1 k-point): 83 s on 16 vCPUs (AMD EPYC).", "Our DFT code, HSE06 single point (80 atoms, 2 k-points, cell with vacuum): 37 min on 32 vCPUs (AMD EPYC).", "Our DFT code, HSE06 single point, 2 runs (40 atoms, 4 k-points, cell with vacuum): 8.9 to 11 min each on 16 vCPUs (AMD EPYC).", "Together these used 33 vCPU-hours.", "These runs were for 3 cuts of its faces together."]}}